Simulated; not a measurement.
{"formula": "ErCrO4", "space_group": "I4_1/a", "property": "phonon spectrum", "method": {"name": "harmonic phonons by finite displacements in r²SCAN+U", "program": "Our DFT code for the forces and phonopy 4.13 for the interpolation, with our own scripts for the force constants and sums", "known_error": "In our tests of r²SCAN on magnetic insulators, mostly with a U, the highest optical frequency at Γ, without any longitudinal shift, was typically 1% from the measured one and at worst 35% (17 crystals), and the entropy, which lacks the spins' part, up to 22% too low (4)."}, "notes": ["The force constants are from frozen waves at 4 distinct wavevectors, on a superlattice that is at least 9 Å across.", "The LO–TO splitting is from Born charges and ε∞ found by perturbation theory in our DFT code with PBEsol+U, on the crystal as relaxed in PBEsol+U, with a U of 2.8 eV on Cr, so the longitudinal modes and the highest frequency are less sure than the rest.", "The optical frequencies at Γ are without the shift of the longitudinal modes.", "On a superlattice under 10 Å across the displacements may be off by 5% or more, since it has few of the long waves on which they rest.", "The sums over the modes are given whether or not the crystal survives to each temperature, and leave out anharmonicity, thermal expansion and the spins' part.", "The sums also lack the part of the 4f electrons that are held in the core.", "An instability between the calculated wavevectors could be missed, as could a weak one to a uniform strain.", "The Debye temperature is that of a Debye spectrum with the same mean frequency, and can lie far from the usual one, which rests on the sound waves.", "The dispersion's lines are in the reciprocal axes of the conventional cell, and run from Γ up to the wave that doubles the primitive cell. A point with * is interpolated, which is least sure for the lowest branches, and can make a real mode imaginary. At ζ = 0 the longitudinal modes have their shift for that direction. On a superlattice under 10 Å across, a low mode with * can be off by half or more, as one was in our test of HfVGe.", "Wavevectors q are in the reciprocal axes of the conventional cell.", "Our tests of these vibrations against measurement had no crystal with a partly filled 4f shell in the core.", "The remaining notes are on the crystal's structure and ground state.", "A real form can lie above another if it is made at high pressure or temperature. DFT can also misrank two forms, as r²SCAN puts rutile above anatase, and hcp Co above bcc.", "Er is calculated as trivalent, with its 4f electrons held in the core, so their moment and levels are left out. Its PAW file is pslibrary's, regenerated with an added f projector that was set by agreement with VASP.", "r²SCAN+U can choose the wrong magnetic order, or give one to a crystal that really has none."], "caution": "The crystal's structure or ground state is in some doubt; see the notes after the results.", "values": {"has_imaginary_modes": false, "highest_frequency_cm-1": 902, "optical_frequencies_at_gamma_cm-1": [117, 117, 124, 167, 167, 171, 191, 196, 196, 234, 242, 242, 249, 316, 331, 331, 362, 363, 371, 371, 434, 438, 438, 467, 514, 678, 758, 759, 759, 771, 771, 808, 834], "highest_longitudinal_frequency_at_gamma_cm-1": 884, "frequencies_at_zone_boundary_cm-1": {"q = (0, 0, 1)": [74, 74, 93, 93, 132, 132, 163, 163, 167, 167, 175, 175, 243, 243, 266, 266, 300, 300, 365, 365, 401, 401, 410, 410, 437, 437, 483, 483, 755, 755, 777, 777, 799, 799, 818, 818], "q = (1/2, 0, 1/2)": [79, 93, 97, 117, 124, 158, 160, 169, 181, 182, 208, 214, 227, 246, 265, 282, 290, 307, 328, 349, 393, 394, 404, 408, 444, 452, 454, 478, 693, 695, 768, 773, 798, 812, 822, 900], "q = (1/2, 1/2, 0)": [90, 90, 102, 102, 128, 128, 171, 171, 204, 204, 217, 217, 229, 229, 257, 257, 313, 313, 322, 322, 391, 391, 416, 416, 432, 432, 464, 464, 699, 699, 771, 771, 826, 826, 838, 838]}, "dispersion_cm-1": {"(ζ, 0, 0)": {"ζ = 0": [0, 0, 0, 117, 117, 124, 167, 171, 191, 196, 196, 205, 234, 242, 249, 267, 316, 331, 331, 362, 363, 371, 396, 434, 438, 438, 467, 514, 678, 758, 759, 771, 771, 808, 834, 884], "ζ = 1/2*": [81, 85, 105, 116, 122, 154, 166, 172, 174, 184, 209, 221, 229, 229, 270, 273, 289, 311, 339, 346, 381, 397, 410, 417, 437, 444, 458, 478, 694, 696, 767, 772, 798, 810, 823, 900], "ζ = 1": [74, 74, 93, 93, 132, 132, 163, 163, 167, 167, 175, 175, 243, 243, 266, 266, 300, 300, 365, 365, 401, 401, 410, 410, 437, 437, 483, 483, 755, 755, 777, 777, 799, 799, 818, 818]}, "(ζ, ζ, 0)": {"ζ = 0": [0, 0, 0, 117, 117, 124, 167, 171, 191, 196, 196, 205, 234, 242, 249, 267, 316, 331, 331, 362, 363, 371, 396, 434, 438, 438, 467, 514, 678, 758, 759, 771, 771, 808, 834, 884], "ζ = 1/4*": [64, 72, 111, 115, 119, 128, 170, 177, 185, 195, 198, 215, 239, 244, 266, 270, 278, 321, 339, 343, 355, 381, 418, 428, 435, 446, 448, 487, 698, 721, 761, 772, 785, 820, 823, 888], "ζ = 1/2": [90, 90, 102, 102, 128, 128, 171, 171, 204, 204, 217, 217, 229, 229, 257, 257, 313, 313, 322, 322, 391, 391, 416, 416, 432, 432, 464, 464, 699, 699, 771, 771, 826, 826, 838, 838]}, "(0, 0, ζ)": {"ζ = 0": [0, 0, 0, 117, 117, 124, 167, 167, 173, 191, 196, 196, 242, 242, 249, 316, 316, 331, 331, 362, 363, 371, 371, 434, 438, 438, 493, 514, 758, 759, 759, 771, 771, 808, 808, 834], "ζ = 1/2*": [45, 45, 82, 109, 109, 130, 164, 166, 166, 182, 182, 187, 246, 246, 252, 296, 311, 311, 334, 372, 379, 389, 389, 427, 438, 438, 488, 500, 756, 756, 773, 774, 774, 808, 810, 829], "ζ = 1": [74, 74, 93, 93, 132, 132, 163, 163, 167, 167, 175, 175, 243, 243, 266, 266, 300, 300, 365, 365, 401, 401, 410, 410, 437, 437, 483, 483, 755, 755, 777, 777, 799, 799, 818, 818]}}, "density_of_states": {"bin_width_cm-1": 50, "percent_of_modes": [0, 6, 10, 13, 9, 8, 8, 6, 12, 5, 0, 0, 0, 2, 3, 7, 7, 2, 0]}, "mean_frequency_cm-1": 381, "mean_frequency_by_element_cm-1": {"Er": 128, "Cr": 381, "O": 445}, "debye_temperature_of_the_mean_frequency_K": 732, "widest_gap_cm-1": 156, "branch_groups": [{"branches": 28, "range_cm-1": [0, 514], "kinetic_energy_percent": {"O": 63, "Er": 21, "Cr": 15}}, {"branches": 8, "range_cm-1": [670, 902], "kinetic_energy_percent": {"O": 78, "Cr": 21}}], "zero_point_energy_meV_per_atom": 70.9, "vibrational_free_energy_meV_per_atom": {"50 K": 71, "100 K": 69, "200 K": 60, "298 K": 44, "600 K": -41, "1000 K": -208}, "vibrational_entropy_J_per_K_mol_atoms": {"50 K": 1.2, "100 K": 4.7, "200 K": 12.6, "298 K": 19.2, "600 K": 33.9, "1000 K": 45.9}, "isochoric_heat_capacity_J_per_K_mol_atoms": {"50 K": 2.8, "100 K": 7.9, "200 K": 14.8, "298 K": 18.5, "600 K": 22.8, "1000 K": 24.1}, "isochoric_specific_heat_at_298_K_J_per_g_K": 0.392, "mean_on_site_force_constant_N_per_m": {"Er": 200, "Cr": 656, "O": 234}, "rms_displacement_along_one_axis_at_298_K_Å": {"Er": 0.066, "Cr": 0.064, "O": 0.082}, "rms_displacement_along_one_axis_at_0_K_Å": {"Er": 0.03, "Cr": 0.037, "O": 0.056}, "rms_displacement_by_axis_at_298_K_Å": {"Er": {"c": 0.063, "perpendicular to c": 0.067}, "Cr": {"c": 0.074, "perpendicular to c": 0.058}, "O": {"c": 0.081, "perpendicular to c": 0.082}}}, "structure": {"origin_choice": 2, "cell": {"a": 4.963, "c": 11.11}, "sites": [["Er", "4a", 0, 0.25, 0.125], ["Cr", "4b", 0, 0.25, 0.625], ["O", "16f", 0.1458, 0.0085, 0.297]], "relaxed_in": "r²SCAN+U (U = 1 eV on Cr)", "starting_structure": "a calculated one from the Materials Project"}, "ground_state": {"method": "r²SCAN+U", "program": "our DFT code", "energy_above_hull_meV_per_atom": 10, "magnetic_order_without_4f_moments": "antiferromagnetic", "kind_of_order_is_decided_in_this_method": false}, "notes_on_the_results": {"notes": ["The zone's boundary is listed only where a wave doubles the cell. The softest mode there has 75% of its kinetic energy on Er, 13% on Cr and 12% on O, and moves the atoms mostly perpendicular to c. Er moves furthest.", "The forces are those of its calculated antiferromagnetic order at 0 K.", "The remaining notes are on the crystal's structure and ground state.", "The crystal lies 10 meV per atom above another structure of this formula, one from the Materials Project in space group I4_1/amd.", "The magnetic order is undecided, since the lowest states are too close to rank with confidence.", "The gap depends on the order: in r²SCAN+U and on the same k-points, another state, with a net moment of 1.0 μB per formula unit, has a gap that is 0.31 eV narrower.", "In our tests on oxides of tetravalent or pentavalent Cr, so narrow a gap in r²SCAN with a U was typically a quarter of HSE06's. So it may be several times too narrow, though the only one that we could set against measurement was too wide."]}, "run_times": {"this_property": ["Our DFT code, r²SCAN+U single point, 43 runs (spin-polarised): from 26 s (12 atoms, 512 k-points) to 4.0 min (24 atoms, 256 k-points) on 16 vCPUs, summing to 82 min.", "Our DFT code, PBEsol+U single point, 5 runs (12 atoms, spin-polarised): from 6 s (36 k-points, light settings) to 47 s (288 k-points) on 4 vCPUs (Intel Xeon), summing to 86 s.", "Our DFT code, PBEsol+U search for the lowest filling of the orbitals, 2 runs (12 atoms, spin-polarised, light settings): 5 s (3×3×3 k-mesh) and 18 s (16 k-points) on 4 vCPUs (Intel Xeon).", "Our DFT code, PBEsol+U relaxation (12 atoms, 128 k-points, spin-polarised, 7 steps): 30 s on 16 vCPUs (AMD EPYC).", "Our DFT code, PBEsol+U single point with band energies (12 atoms, 288 k-points, bands at 143 k-points, spin-polarised): 32 s on 16 vCPUs (Intel Xeon).", "Our DFT code, PBEsol+U single point with band energies, 2 runs (12 atoms, 288 k-points, spin-polarised): 47 s (bands at 15 k-points) and 57 s (bands at 21 k-points) on 4 vCPUs (Intel Xeon).", "Our DFT code, PBEsol+U DFPT permittivity and Born charges with their ground state (12 atoms, 200 k-points, 480-point k-mesh for the field's response in a reduced basis, 800-point k-mesh for the sum of the electric susceptibility, spin-polarised): 6.9 min on 16 vCPUs (Intel Xeon).", "phonopy, phonon spectrum and thermal properties from given force constants (12 atoms): 5 s on 4 vCPUs (AMD EPYC).", "phonopy, phonon density of states from given force constants (12 atoms): 2 s on 4 vCPUs (AMD EPYC).", "phonopy, phonon dispersion from given force constants (12 atoms): 1 s on 4 vCPUs (AMD EPYC).", "Together these used 24 vCPU-hours."]}}